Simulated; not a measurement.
{"formula": "KBr·H2O", "space_group": "Pmma", "property": "effective masses", "method": {"name": "r²SCAN+rVV10 without spin–orbit coupling or phonons, as the bare bands' conductivity masses, averaged over each edge's carriers at 300 K", "program": "The DFT code and BoltzTraP2 26.3.1", "known_error": "We have no test on bands as narrow as its holes', whose masses depend strongly on the functional, and whose real carriers often hop as small polarons, while in our tests the electrons' masses of 12 semiconductors were 8% off HSE06's."}, "notes": ["The layers lie in the ab plane.", "A carrier's mass is the harmonic mean over directions.", "The distance to the next band is the least at one k-point, among the states within 0.1 eV of the edge.", "The remaining notes are on the crystal's structure and ground state.", "The gap in r²SCAN+rVV10 is typically 20 to 30% too narrow, by our tests."], "values": {"electron_mass_mₑ": 0.46, "electron_masses_by_direction_mₑ": {"along c": 0.43, "along a": 0.46, "along b": 0.48}, "electron_mass_within_layers_mₑ": 0.47, "electron_density_of_states_mass_mₑ": 0.45, "effective_density_of_conduction_states_at_300_K_per_cm3": 7.6e+18, "conduction_bottom_at": "Γ", "distance_to_the_next_conduction_band_eV": 1.61, "hole_mass_mₑ": 4.7, "hole_masses_by_direction_mₑ": {"along a": 2.7, "along c": 6.9, "along b": 8.1}, "hole_mass_within_layers_mₑ": 4.1, "hole_density_of_states_mass_mₑ": 4.4, "effective_density_of_valence_states_at_300_K_per_cm3": 2.3e+20, "valence_top_at": "Γ", "distance_to_the_next_valence_band_eV": 0.03}, "structure": {"cell": {"a": 8.012, "b": 4.582, "c": 5.496}, "sites": [["K", "2a", 0, 0, 0], ["O", "2e", 0.25, 0, 0.3363], ["H", "4k", 0.25, 0.1668, 0.4465], ["Br", "2f", 0.25, 0.5, 0.7737]], "relaxed_in": "r²SCAN+rVV10", "starting_structure": "a calculated one, made by putting other elements into a structure from the Materials Project or the Crystallography Open Database and relaxing it with the learned potential PET-OMat"}, "ground_state": {"method": "r²SCAN+rVV10", "program": "dft", "energy_above_hull_meV_per_atom": 30, "magnetic_order": "none"}, "run_times": {"this_property": ["r²SCAN+rVV10 single point with band energies, 2 runs (10 atoms, 48 k-points): 15 s (bands at 56 k-points) and 18 s (bands at 35 k-points) on 4 vCPUs (Intel Xeon).", "r²SCAN+rVV10 single point with band energies, 4 runs (10 atoms, 48 k-points): from 9 s (bands at 170 k-points) to 19 s (bands at 320 k-points) on 16 vCPUs (Intel Xeon), summing to 48 s.", "BoltzTraP2, band interpolation and Boltzmann transport (10 atoms, 7 bands, 509 irreducible k-points): 18 s on 4 vCPUs (Intel Xeon).", "Together these used 16 vCPU-minutes."]}}